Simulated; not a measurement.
{"formula": "C40H24N2Ni2O10", "space_group": "P-1", "property": "relaxed structure and formation energy", "method": {"name": "r²SCAN+rVV10", "program": "dft", "known_error": "On molecular and organic crystals with hydrogen in our tests, none with a Hubbard U, it put 14 formation energies 0.1 eV per atom below their measured enthalpies, and made volumes 5% too small, on average. Its competing phases and elements may have used any of our builds. Put on one zero, their energies agreed within 0.13 meV per atom in nine of ten, but about one magnetic run in fifty ended in another state."}, "notes": ["The hull is built from a list of measured and predicted phases of these elements, in the same method. Most of those were relaxed by a learned potential and then loosely by DFT, which in a few left the potential's cell as it was.", "In our tests the cohesive energies of 22 transition metals missed by 0.4 eV per atom on average, and a compound carries its elements' errors in proportion.", "The formation energy leaves out zero-point energy, which matters with so much hydrogen.", "An organic compound can lie far above the hull and still keep, since its bonds change only over high barriers.", "The groups are judged by their atoms' distances, and leave out bonds to metals.", "A label such as H1 counts that element's sites, in the structure's order.", "The formation energy is relative to N₂ molecules, H₂ molecules, ferromagnetic fcc Ni, graphite and O₂ molecules.", "Our list of phases has no other structure of this formula, so none was compared.", "Without a U, the gap in r²SCAN+rVV10 of a compound with moments on an open d shell can be several times too narrow.", "r²SCAN+rVV10 can choose the wrong magnetic order, or give one to a crystal that really has none."], "values": {"formation_energy_eV_per_atom": -0.228, "energy_above_hull_meV_per_atom": 213, "cohesive_energy_eV_per_atom": 5.51, "band_gap_eV": 2.08, "gap_is_direct": true, "least_direct_gap_eV": 2.08, "density_g_per_cm3": 1.53, "volume_Å3_per_atom": 11.24, "magnetic_order": "antiferromagnetic", "kind_of_order_is_decided_in_this_method": true, "net_moment_μB_per_formula_unit": 0.0, "covalent_groups_of_non_metals_per_formula_unit": {"C10H8N2": 1, "C15H8O5": 2}, "dimensions_of_bonding": 2, "is_polar": false, "nearest_neighbours_Å": {"H–C": 1.08, "C–O": 1.22, "N–C": 1.34, "C–C": 1.38, "Ni–O": 2.0}, "neighbours": {"N": "2 C at 1.34 Å (118° apart) and 1 Ni at 2.00 Å", "H1, H2, H3, H4, H5, H6, H7, H8, H9, H10, H11 and H12": "1 C at 1.08 Å", "Ni": "4 O at 2.00 Å, 1 N at 2.00 Å and 1 Ni at 2.58 Å [NiO₄N square pyramid]", "C1, C3, C7, C10, C11, C13, C15, C18, C19 and C20": "1 H at 1.08 Å and 2 C at 1.38 to 1.40 Å (C–C–C 120 to 121°)", "C2 and C9": "2 O at 1.26 Å (125 to 126° apart) and 1 C at 1.49 Å", "C4, C5, C12, C14 and C17": "3 C at 1.39 to 1.50 Å", "C6 and C16": "1 H at 1.08 Å, 1 N at 1.34 Å and 1 C at 1.38 Å (N–C–C 122 to 123°)", "C8": "1 O at 1.22 Å and 2 C at 1.49 and 1.50 Å", "O1, O2, O3 and O5": "1 C at 1.26 Å and 1 Ni at 2.00 Å (C–O–Ni 112 to 130°)", "O4": "1 C at 1.22 Å"}, "lowest_mixture_of_other_formulas": [{"formula": "C", "share_of_atoms": 0.506}, {"formula": "H2O", "space_group": "R-3", "share_of_atoms": 0.269, "formation_energy_eV_per_atom": -1.067, "structure_is_from": "the Materials Project"}, {"formula": "(NH4)2CO3·H2O", "space_group": "Pnma", "share_of_atoms": 0.109, "formation_energy_eV_per_atom": -0.855, "structure_is_from": "OQMD"}, {"formula": "NH3·H2O", "space_group": "Pbca", "share_of_atoms": 0.09, "formation_energy_eV_per_atom": -0.675}, {"formula": "Ni", "share_of_atoms": 0.026}], "energy_above_that_mixture_meV_per_atom": 213}, "structure": {"cell": {"a": 9.385, "b": 9.114, "c": 11.758, "alpha": 74.42, "beta": 79.31, "gamma": 65.23}, "sites": [["N", "2i", 0.241, 0.0232, 0.2619], ["H", "2i", -0.0059, 0.4413, 0.8868], ["H", "2i", 0.0851, 0.7017, 0.23], ["H", "2i", 0.0631, 0.1877, 0.1558], ["H", "2i", 0.2544, 0.3673, 0.4875], ["H", "2i", 0.2327, 0.1816, 0.9709], ["H", "2i", 0.2592, 0.3113, 0.2849], ["H", "2i", 0.2773, 0.5298, 0.1086], ["H", "2i", 0.3433, 0.4961, 0.6051], ["H", "2i", 0.3779, 0.1619, 0.8227], ["H", "2i", 0.4334, 0.8595, 0.3531], ["H", "2i", 0.4855, 0.1518, 0.4075], ["H", "2i", 0.485, 0.4062, 0.9364], ["Ni", "2i", 0.0937, 0.0244, 0.4088], ["C", "2i", 0.0061, 0.3455, 0.7349], ["C", "2i", 0.0365, 0.2317, 0.5571], ["C", "2i", 0.0506, 0.4234, 0.7996], ["C", "2i", 0.0795, 0.3251, 0.6223], ["C", "2i", 0.173, 0.4777, 0.7537], ["C", "2i", 0.1878, 0.1116, 0.1562], ["C", "2i", 0.1991, 0.3826, 0.5752], ["C", "2i", 0.2234, 0.5494, 0.8306], ["C", "2i", 0.237, 0.8174, 0.6224], ["C", "2i", 0.2472, 0.4561, 0.6412], ["C", "2i", 0.2854, 0.1064, 0.0523], ["C", "2i", 0.3649, 0.5922, 0.7923], ["C", "2i", 0.3643, 0.3383, 0.2624], ["C", "2i", 0.3739, 0.7167, 0.6946], ["C", "2i", 0.3732, 0.4622, 0.1654], ["C", "2i", 0.395, 0.9282, 0.2661], ["C", "2i", 0.4461, 0.006, 0.0546], ["C", "2i", 0.4924, 0.5028, 0.8611], ["C", "2i", 0.4903, 0.2497, 0.3322], ["C", "2i", 0.4996, 0.9172, 0.166], ["O", "2i", 0.0624, 0.8293, 0.389], ["O", "2i", 0.1022, 0.8314, 0.6732], ["O", "2i", 0.1054, 0.2138, 0.4557], ["O", "2i", 0.16, 0.56, 0.9306], ["O", "2i", 0.265, 0.8816, 0.516]], "relaxed_in": "r²SCAN+rVV10", "before_relaxation": {"source": "a measured one from the Crystallography Open Database", "space_group": "P-1", "cell": {"a": 9.406, "b": 9.512, "c": 11.655, "alpha": 75.58, "beta": 80.95, "gamma": 66.33}, "sites": [["N", "2i", 0.2447, 0.0198, 0.2577], ["H", "2i", 0.0039, 0.4287, 0.8758], ["H", "2i", 0.0552, 0.7073, 0.2305], ["H", "2i", 0.0924, 0.1667, 0.1531], ["H", "2i", 0.2455, 0.3654, 0.504], ["H", "2i", 0.2485, 0.1496, 0.9796], ["H", "2i", 0.2735, 0.3267, 0.2829], ["H", "2i", 0.2899, 0.5261, 0.1229], ["H", "2i", 0.3233, 0.4903, 0.6128], ["H", "2i", 0.3999, 0.1443, 0.8283], ["H", "2i", 0.4337, 0.8821, 0.3351], ["H", "2i", 0.4821, 0.1836, 0.3964], ["H", "2i", 0.4829, 0.4272, 0.9221], ["Ni", "2i", 0.0968, 0.0262, 0.4053], ["C", "2i", 0.0195, 0.3349, 0.7371], ["C", "2i", 0.0509, 0.2154, 0.5598], ["C", "2i", 0.0547, 0.4148, 0.8019], ["C", "2i", 0.0867, 0.3122, 0.6274], ["C", "2i", 0.1686, 0.476, 0.7557], ["C", "2i", 0.1966, 0.1, 0.1571], ["C", "2i", 0.2, 0.3759, 0.5799], ["C", "2i", 0.2162, 0.5555, 0.8288], ["C", "2i", 0.2328, 0.8153, 0.6218], ["C", "2i", 0.2444, 0.4533, 0.6433], ["C", "2i", 0.2913, 0.094, 0.0518], ["C", "2i", 0.3587, 0.5928, 0.7912], ["C", "2i", 0.3643, 0.3468, 0.265], ["C", "2i", 0.3696, 0.7156, 0.6934], ["C", "2i", 0.3747, 0.4659, 0.1688], ["C", "2i", 0.3945, 0.9358, 0.2614], ["C", "2i", 0.4467, 0.0054, 0.0552], ["C", "2i", 0.4882, 0.5061, 0.8578], ["C", "2i", 0.4901, 0.2609, 0.3317], ["C", "2i", 0.4963, 0.9223, 0.1637], ["O", "2i", 0.0436, 0.8477, 0.3854], ["O", "2i", 0.1008, 0.8268, 0.6713], ["O", "2i", 0.1161, 0.2, 0.4616], ["O", "2i", 0.1481, 0.5785, 0.9258], ["O", "2i", 0.2585, 0.8768, 0.518]]}}, "measured": ["Measured at an unlisted temperature: a = 9.406 Å, b = 9.512 Å, c = 11.655 Å, α = 75.58°, β = 80.95° and γ = 66.33° (Kang et al., CrystEngComm, 2015; COD 7219263). The relaxed volume is 5.0% smaller. In the measured cell, the relaxed fractional coordinates put every atom but H within 0.20 Å of its measured place, and every H within 0.29 Å. A measured place of H is often rough, above all where it was found with X-rays, which hardly see H and put it too near the atom that it is bonded to."], "notes_on_the_results": {"notes": ["DFT reaches this structure both by itself and after a learned potential has taken the relaxation's first steps. No distortion of lower symmetry was looked for, except any that an order of spins or orbitals brings, so the crystal may be unstable against one.", "Its volume ends 5% smaller than in the measured structure from which it began. The calculation leaves out thermal and zero-point expansion.", "The strongest bonds, judged by their lengths, form layers, and the shortest contact between those is H–O at 2.36 Å. Between atoms other than H it is C–C at 3.28 Å.", "The band gap is direct, at the zone-boundary point k = (0.5, 0, 0). The valence bands are as high at the zone-boundary point k = (0, 0, 0.5), to within 0.01 eV. Here k is in the reciprocal axes of the conventional cell."]}, "run_times": {"relaxation_and_ground_state": ["The learned potential PET-OMat, first guess at the structure, which DFT may not use (78 atoms): 33 s on 4 vCPUs (AMD EPYC).", "r²SCAN+rVV10 single point, 33 runs: from 11 s (78 atoms, 12 k-points, light settings) to 47 s (156 atoms, 12 k-points, spin-polarised, light settings) on 16 vCPUs (AMD EPYC), summing to 13 min.", "r²SCAN+rVV10 relaxation, 6 runs (78 atoms, spin-polarised): from 19 s (12 k-points, 2 steps) to 2.5 min (12 k-points, 14 steps) on 16 vCPUs (AMD EPYC), summing to 7.5 min.", "r²SCAN+rVV10 single point with band energies, 3 runs (78 atoms, 48 k-points, spin-polarised): from 1.8 min (bands at 30 k-points) to 3.8 min (bands at 95 k-points) on 16 vCPUs (AMD EPYC), summing to 7.8 min.", "Together these used 7.7 vCPU-hours."]}}